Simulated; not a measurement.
{"material": "Si₀.₈₇₅Ge₀.₁₂₅/Si₀.₆₂₅Ge₀.₃₇₅ on Si(001)", "family": "junctions of silicon, germanium and tin", "design": {"substrate": "Si", "face": "001", "first": "Si0.875Ge0.125", "second": "Si0.625Ge0.375"}, "junction": "Si₀.₈₇₅Ge₀.₁₂₅/Si₀.₆₂₅Ge₀.₃₇₅ on Si(001)", "substrate": "Si", "face": "001", "method": "VASP. Each layer is strained to the substrate's lattice and relaxed in r²SCAN+rVV10. Its band edges are HSE06's, plus the shift that spin–orbit coupling gives the valence edge in r²SCAN. A superlattice of the two, relaxed in r²SCAN, lines them up. An alloy's conduction edge is the centre of its lowest unfolded valley. Its valence edge comes from the centre of its cell's three top levels, split again by the standard three-band formula, with its parents' calculated splitting under this strain and the cell's own strength of spin–orbit coupling.", "check_against_measurements": {"summary": "Against 19 measured junctions on (001), the barrier for holes missed by 0.10 eV on average, which passed narrowly. Most were measured by only one laboratory each, 17 have pure silicon as one side, and only three differ in tin, by up to 10%. The four barriers for electrons all join silicon to alloys with at most 35% germanium, so those in germanium-rich or tin alloys are unchecked, as are junctions of germanium with its tin alloys, the (110) face and the gaps.", "properties": {"barrier for holes": {"bar": "met", "least_change_taken_as_resolved": "0.2 eV"}, "barrier for electrons": {"bar": "missed, with only four measured junctions against the six needed, though those were 0.05 eV off on average", "least_change_taken_as_resolved": "0.2 eV"}}}, "limits": "The atoms are at rest and the interfaces abrupt. Each layer is taken as coherent and uniform, whether or not it could be grown so. This method's gaps are mostly too small, by up to about 0.3 eV in cubic III–V compounds, 0.5 in cubic II–VI ones and 0.9 in ZnO, so it can close a narrow gap that is really open. Against the centre of the top levels in cells of 256 atoms, in r²SCAN without spin–orbit coupling, an alloy's valence edge was mostly within 0.04 eV, but up to 0.12 too low in alloys of very unlike anions, whose highest, partly localised level lay up to 0.18 above it. The small cell also mixes the valleys, so the conduction edge can lie 0.3 eV above the cell's lowest level, and is then uncertain by about 0.1.", "definition": "A barrier is the step in energy that a carrier meets in passing from the first layer into the second, as the mean of the superlattice's two interfaces. For electrons it is the second layer's conduction edge less the first's, and for holes the first layer's valence edge less the second's.", "barriers_eV": {"HSE06": {"electrons": 0.093, "holes": -0.237}, "HSE06 with spin–orbit coupling": {"electrons": 0.093, "holes": -0.259}}, "alignment_as_calculated": "of type II, with electrons in the first layer and holes in the second, whose edges lie 0.76 eV apart, though its smaller barrier is near enough to zero for the method's error to change the type", "first_layer": {"material": "Si0.875Ge0.125", "cell": "one special quasirandom structure of 32 atoms", "unstrained_a_by_Vegards_law_A": 5.459, "mean_strain_in_plane_percent": -0.49, "strain_along_growth_axis_percent": 0.29, "mean_tensile_stress_in_plane_GPa": -0.7, "mean_bond_lengths_A": {"Ge–Ge": 2.422, "Si–Ge": 2.383, "Si–Si": 2.35}, "band_gap_eV": {"HSE06": 1.05, "HSE06 with spin–orbit coupling": 1.022}, "HSE06_valleys_above_conduction_edge_eV": {"Δ": [0.0, 0.0, 0.07], "X": [0.08, 0.12, 0.16], "L": [0.98, 0.98, 0.99, 0.98], "Γ": [2.13]}, "splitting_of_top_two_valence_bands_from_its_parents_under_this_strain_eV": 0.032, "small_cells_own_highest_level_above_the_valence_edge_eV": -0.001, "structure_before_relaxing": {"cell_A": [[7.682, 0.0, 0.0], [0.0, 7.682, 0.0], [0.0, 0.0, 10.969]], "symbols": ["Si", "Si", "Si", "Si", "Si", "Si", "Si", "Si", "Si", "Si", "Si", "Si", "Si", "Si", "Si", "Si", "Si", "Si", "Si", "Ge", "Si", "Ge", "Si", "Ge", "Si", "Si", "Si", "Si", "Si", "Si", "Ge", "Si"], "positions_A": [[0.0, 0.0, 0.686], [1.92, 0.0, 2.057], [1.92, 1.92, 3.428], [0.0, 1.92, 4.799], [0.0, 0.0, 6.17], [1.92, 0.0, 7.541], [1.92, 1.92, 8.912], [0.0, 1.92, 10.283], [0.0, 3.841, 0.686], [1.92, 3.841, 2.057], [1.92, 5.762, 3.428], [0.0, 5.762, 4.799], [0.0, 3.841, 6.17], [1.92, 3.841, 7.541], [1.92, 5.762, 8.912], [0.0, 5.762, 10.283], [3.841, 0.0, 0.686], [5.762, 0.0, 2.057], [5.762, 1.92, 3.428], [3.841, 1.92, 4.799], [3.841, 0.0, 6.17], [5.762, 0.0, 7.541], [5.762, 1.92, 8.912], [3.841, 1.92, 10.283], [3.841, 3.841, 0.686], [5.762, 3.841, 2.057], [5.762, 5.762, 3.428], [3.841, 5.762, 4.799], [3.841, 3.841, 6.17], [5.762, 3.841, 7.541], [5.762, 5.762, 8.912], [3.841, 5.762, 10.283]]}, "structure_after_relaxing": {"cell_A": [[7.682, 0.0, 0.0], [0.0, 7.682, 0.0], [0.0, 0.0, 10.95]], "symbols": ["Si", "Si", "Si", "Si", "Si", "Si", "Si", "Si", "Si", "Si", "Si", "Si", "Si", "Si", "Si", "Si", "Si", "Si", "Si", "Ge", "Si", "Ge", "Si", "Ge", "Si", "Si", "Si", "Si", "Si", "Si", "Ge", "Si"], "positions_A": [[0.004, 0.0, 0.683], [1.913, -0.003, 2.058], [1.897, 1.924, 3.397], [0.007, 1.924, 4.779], [0.028, -0.001, 6.129], [1.913, -0.007, 7.528], [1.898, 1.921, 8.876], [0.005, 1.925, 10.267], [0.007, 3.842, 0.688], [1.913, 3.845, 2.058], [1.916, 5.758, 3.423], [0.004, 5.758, 4.786], [0.004, 3.841, 6.149], [1.914, 3.848, 7.529], [1.916, 5.761, 8.902], [0.027, 5.759, 10.289], [3.837, -0.019, 0.709], [5.769, -0.007, 2.053], [5.785, 1.92, 3.401], [3.834, 1.923, 4.78], [3.813, -0.021, 6.154], [5.768, 0.017, 7.506], [5.785, 1.944, 8.895], [3.838, 1.925, 10.269], [3.834, 3.861, 0.714], [5.769, 3.849, 2.053], [5.765, 5.762, 3.428], [3.837, 5.757, 4.787], [3.837, 3.86, 6.175], [5.769, 3.824, 7.508], [5.764, 5.736, 8.924], [3.813, 5.759, 10.292]]}}, "second_layer": {"material": "Si0.625Ge0.375", "cell": "one special quasirandom structure of 32 atoms", "unstrained_a_by_Vegards_law_A": 5.514, "mean_strain_in_plane_percent": -1.49, "strain_along_growth_axis_percent": 0.84, "mean_tensile_stress_in_plane_GPa": -2.4, "mean_bond_lengths_A": {"Ge–Ge": 2.42, "Si–Ge": 2.379, "Si–Si": 2.345}, "band_gap_eV": {"HSE06": 0.906, "HSE06 with spin–orbit coupling": 0.856}, "HSE06_valleys_above_conduction_edge_eV": {"Δ": [0.0, 0.0, 0.19], "X": [0.15, 0.13, 0.27], "L": [0.74, 0.75, 0.74, 0.75], "Γ": [2.08]}, "splitting_of_top_two_valence_bands_from_its_parents_under_this_strain_eV": 0.073, "small_cells_own_highest_level_above_the_valence_edge_eV": -0.003, "structure_before_relaxing": {"cell_A": [[7.682, 0.0, 0.0], [0.0, 7.682, 0.0], [0.0, 0.0, 11.184]], "symbols": ["Si", "Si", "Si", "Si", "Si", "Si", "Si", "Ge", "Si", "Si", "Si", "Si", "Si", "Si", "Ge", "Ge", "Ge", "Si", "Si", "Si", "Ge", "Si", "Ge", "Ge", "Ge", "Ge", "Ge", "Si", "Ge", "Ge", "Si", "Si"], "positions_A": [[0.0, 0.0, 0.699], [1.92, 0.0, 2.097], [1.92, 1.92, 3.495], [0.0, 1.92, 4.893], [0.0, 0.0, 6.291], [1.92, 0.0, 7.689], [1.92, 1.92, 9.087], [0.0, 1.92, 10.485], [0.0, 3.841, 0.699], [1.92, 3.841, 2.097], [1.92, 5.762, 3.495], [0.0, 5.762, 4.893], [0.0, 3.841, 6.291], [1.92, 3.841, 7.689], [1.92, 5.762, 9.087], [0.0, 5.762, 10.485], [3.841, 0.0, 0.699], [5.762, 0.0, 2.097], [5.762, 1.92, 3.495], [3.841, 1.92, 4.893], [3.841, 0.0, 6.291], [5.762, 0.0, 7.689], [5.762, 1.92, 9.087], [3.841, 1.92, 10.485], [3.841, 3.841, 0.699], [5.762, 3.841, 2.097], [5.762, 5.762, 3.495], [3.841, 5.762, 4.893], [3.841, 3.841, 6.291], [5.762, 3.841, 7.689], [5.762, 5.762, 9.087], [3.841, 5.762, 10.485]]}, "structure_after_relaxing": {"cell_A": [[7.682, 0.0, 0.0], [0.0, 7.682, 0.0], [0.0, 0.0, 11.121]], "symbols": ["Si", "Si", "Si", "Si", "Si", "Si", "Si", "Ge", "Si", "Si", "Si", "Si", "Si", "Si", "Ge", "Ge", "Ge", "Si", "Si", "Si", "Ge", "Si", "Ge", "Ge", "Ge", "Ge", "Ge", "Si", "Ge", "Ge", "Si", "Si"], "positions_A": [[0.009, 0.004, 0.747], [1.897, -0.006, 2.121], [1.91, 1.916, 3.475], [0.004, 1.912, 4.871], [0.007, -0.002, 6.251], [1.895, 0.022, 7.629], [1.903, 1.916, 8.988], [0.039, 1.915, 10.455], [0.029, 3.839, 0.722], [1.897, 3.848, 2.121], [1.906, 5.766, 3.481], [0.036, 5.767, 4.891], [0.026, 3.84, 6.225], [1.894, 3.817, 7.628], [1.93, 5.765, 9.01], [-0.017, 5.769, 10.461], [3.835, -0.021, 0.726], [5.787, 0.024, 2.102], [5.772, 1.896, 3.501], [3.838, 1.91, 4.82], [3.834, 0.003, 6.246], [5.786, -0.028, 7.626], [5.778, 1.896, 9.016], [3.804, 1.914, 10.397], [3.811, 3.865, 0.697], [5.786, 3.815, 2.1], [5.775, 5.787, 3.508], [3.806, 5.769, 4.841], [3.811, 3.836, 6.216], [5.786, 3.872, 7.624], [5.753, 5.787, 9.038], [3.857, 5.772, 10.404]]}}, "superlattice_before_relaxing": {"cell_A": [[7.682, 0.0, 0.0], [0.0, 7.682, 0.0], [0.0, 0.0, 33.106]], "symbols": ["Si", "Si", "Si", "Si", "Si", "Si", "Si", "Si", "Si", "Si", "Si", "Si", "Si", "Si", "Si", "Si", "Si", "Si", "Si", "Ge", "Si", "Ge", "Si", "Ge", "Si", "Si", "Si", "Si", "Si", "Si", "Ge", "Si", "Si", "Si", "Si", "Si", "Si", "Si", "Si", "Si", "Si", "Si", "Si", "Ge", "Si", "Si", "Si", "Si", "Si", "Si", "Si", "Si", "Si", "Si", "Si", "Ge", "Si", "Si", "Si", "Si", "Si", "Si", "Ge", "Ge", "Ge", "Si", "Si", "Si", "Ge", "Si", "Ge", "Ge", "Ge", "Ge", "Ge", "Si", "Ge", "Ge", "Si", "Si", "Si", "Si", "Si", "Si", "Si", "Si", "Si", "Si", "Ge", "Si", "Si", "Si", "Ge", "Ge", "Ge", "Si"], "positions_A": [[0.004, 0.0, 0.683], [1.913, 7.679, 2.058], [1.897, 1.924, 3.397], [0.007, 1.924, 4.779], [0.028, 7.681, 6.129], [1.913, 7.675, 7.528], [1.898, 1.921, 8.876], [0.005, 1.925, 10.267], [0.007, 3.842, 0.688], [1.913, 3.845, 2.058], [1.916, 5.758, 3.423], [0.004, 5.758, 4.786], [0.004, 3.841, 6.149], [1.914, 3.848, 7.529], [1.916, 5.761, 8.902], [0.027, 5.759, 10.289], [3.837, 7.663, 0.709], [5.769, 7.675, 2.053], [5.785, 1.92, 3.401], [3.834, 1.923, 4.78], [3.813, 7.661, 6.154], [5.768, 0.017, 7.506], [5.785, 1.944, 8.895], [3.838, 1.925, 10.269], [3.834, 3.861, 0.714], [5.769, 3.849, 2.053], [5.765, 5.762, 3.428], [3.837, 5.757, 4.787], [3.837, 3.86, 6.175], [5.769, 3.824, 7.508], [5.764, 5.736, 8.924], [3.813, 5.759, 10.292], [0.004, 0.0, 11.632], [1.913, 7.679, 13.007], [1.897, 1.924, 14.346], [0.007, 1.924, 15.729], [0.007, 3.842, 11.637], [1.913, 3.845, 13.008], [1.916, 5.758, 14.373], [0.004, 5.758, 15.736], [3.837, 7.663, 11.659], [5.769, 7.675, 13.002], [5.785, 1.92, 14.351], [3.834, 1.923, 15.729], [3.834, 3.861, 11.664], [5.769, 3.849, 13.003], [5.765, 5.762, 14.378], [3.837, 5.757, 15.737], [0.009, 0.004, 17.171], [1.897, 7.676, 18.545], [1.91, 1.916, 19.9], [0.004, 1.912, 21.295], [0.007, 7.68, 22.675], [1.895, 0.022, 24.053], [1.903, 1.916, 25.413], [0.039, 1.915, 26.879], [0.029, 3.839, 17.146], [1.897, 3.848, 18.545], [1.906, 5.766, 19.905], [0.036, 5.767, 21.316], [0.026, 3.84, 22.649], [1.894, 3.817, 24.052], [1.93, 5.765, 25.434], [7.665, 5.769, 26.885], [3.835, 7.661, 17.15], [5.787, 0.024, 18.526], [5.772, 1.896, 19.925], [3.838, 1.91, 21.244], [3.834, 0.003, 22.67], [5.786, 7.654, 24.05], [5.778, 1.896, 25.44], [3.804, 1.914, 26.821], [3.811, 3.865, 17.121], [5.786, 3.815, 18.524], [5.775, 5.787, 19.932], [3.806, 5.769, 21.265], [3.811, 3.836, 22.641], [5.786, 3.872, 24.048], [5.753, 5.787, 25.462], [3.857, 5.772, 26.829], [0.009, 0.004, 28.292], [1.897, 7.676, 29.666], [1.91, 1.916, 31.021], [0.004, 1.912, 32.416], [0.029, 3.839, 28.267], [1.897, 3.848, 29.666], [1.906, 5.766, 31.026], [0.036, 5.767, 32.437], [3.835, 7.661, 28.271], [5.787, 0.024, 29.647], [5.772, 1.896, 31.046], [3.838, 1.91, 32.365], [3.811, 3.865, 28.242], [5.786, 3.815, 29.645], [5.775, 5.787, 31.053], [3.806, 5.769, 32.386]]}, "superlattice_after_relaxing": {"cell_A": [[7.682, 0.0, 0.0], [0.0, 7.682, 0.0], [0.0, 0.0, 33.106]], "symbols": ["Si", "Si", "Si", "Si", "Si", "Si", "Si", "Si", "Si", "Si", "Si", "Si", "Si", "Si", "Si", "Si", "Si", "Si", "Si", "Ge", "Si", "Ge", "Si", "Ge", "Si", "Si", "Si", "Si", "Si", "Si", "Ge", "Si", "Si", "Si", "Si", "Si", "Si", "Si", "Si", "Si", "Si", "Si", "Si", "Ge", "Si", "Si", "Si", "Si", "Si", "Si", "Si", "Si", "Si", "Si", "Si", "Ge", "Si", "Si", "Si", "Si", "Si", "Si", "Ge", "Ge", "Ge", "Si", "Si", "Si", "Ge", "Si", "Ge", "Ge", "Ge", "Ge", "Ge", "Si", "Ge", "Ge", "Si", "Si", "Si", "Si", "Si", "Si", "Si", "Si", "Si", "Si", "Ge", "Si", "Si", "Si", "Ge", "Ge", "Ge", "Si"], "positions_A": [[0.009, -0.0, 0.687], [1.919, 7.681, 2.056], [1.898, 1.928, 3.388], [0.008, 1.925, 4.77], [0.029, 7.678, 6.117], [1.914, 7.674, 7.521], [1.898, 1.921, 8.871], [0.005, 1.926, 10.262], [0.0, 3.84, 0.675], [1.919, 3.84, 2.033], [1.923, 5.752, 3.406], [0.004, 5.755, 4.766], [0.004, 3.843, 6.14], [1.914, 3.848, 7.522], [1.918, 5.76, 8.899], [0.029, 5.757, 10.285], [3.832, 7.686, 0.688], [5.764, 7.679, 2.041], [5.785, 1.92, 3.395], [3.834, 1.925, 4.773], [3.813, 7.66, 6.145], [5.769, 0.016, 7.5], [5.785, 1.945, 8.89], [3.838, 1.925, 10.27], [3.841, 3.835, 0.676], [5.764, 3.842, 2.04], [5.759, 5.761, 3.411], [3.838, 5.755, 4.778], [3.838, 3.86, 6.169], [5.769, 3.824, 7.502], [5.764, 5.733, 8.922], [3.813, 5.757, 10.294], [0.002, -0.0, 11.623], [1.907, 7.678, 12.998], [1.889, 1.912, 14.349], [0.006, 1.916, 15.746], [0.011, 3.842, 11.636], [1.908, 3.845, 13.022], [1.908, 5.771, 14.379], [0.004, 5.767, 15.764], [3.84, 7.662, 11.661], [5.776, 7.674, 13.003], [5.795, 1.921, 14.35], [3.837, 1.916, 15.708], [3.832, 3.861, 11.673], [5.775, 3.85, 13.004], [5.776, 5.762, 14.383], [3.839, 5.769, 15.719], [0.001, 0.007, 17.127], [1.885, 7.683, 18.527], [1.902, 1.914, 19.896], [0.003, 1.912, 21.299], [0.007, 7.681, 22.678], [1.895, 0.023, 24.056], [1.902, 1.917, 25.418], [0.04, 1.914, 26.894], [0.03, 3.836, 17.106], [1.884, 3.841, 18.537], [1.897, 5.769, 19.889], [0.039, 5.769, 21.318], [0.027, 3.841, 22.651], [1.894, 3.817, 24.054], [1.929, 5.766, 25.44], [7.664, 5.771, 26.9], [3.842, 7.661, 17.159], [5.798, 0.02, 18.521], [5.779, 1.896, 19.916], [3.838, 1.91, 21.233], [3.833, 0.003, 22.666], [5.785, 7.653, 24.052], [5.778, 1.895, 25.446], [3.801, 1.914, 26.828], [3.811, 3.864, 17.136], [5.799, 3.82, 18.517], [5.783, 5.787, 19.932], [3.802, 5.77, 21.252], [3.808, 3.836, 22.634], [5.785, 3.874, 24.05], [5.753, 5.788, 25.47], [3.856, 5.773, 26.836], [0.011, 0.004, 28.316], [1.903, 7.674, 29.694], [1.919, 1.922, 31.041], [0.005, 1.915, 32.42], [0.029, 3.84, 28.287], [1.903, 3.851, 29.684], [1.916, 5.761, 31.059], [0.025, 5.765, 32.442], [3.831, 7.662, 28.282], [5.779, 0.027, 29.661], [5.762, 1.894, 31.068], [3.835, 1.915, 32.416], [3.81, 3.866, 28.25], [5.779, 3.812, 29.663], [5.765, 5.789, 31.065], [3.816, 5.765, 32.439]]}, "run_times": ["r²SCAN+rVV10 relaxation of a strained layer in VASP, 2 runs (32 atoms): 632 to 1,399 s each on 16 vCPUs (Intel Xeon).", "r²SCAN and HSE06 levels of a strained layer in VASP, 2 runs (32 atoms): 923 to 1,446 s each on 16 vCPUs (AMD EPYC).", "r²SCAN levels of a strained layer, without and with spin–orbit coupling, in VASP, 2 runs (32 atoms): 376 to 461 s each on 16 vCPUs (Intel Xeon).", "r²SCAN relaxation of the superlattice in VASP (96 atoms): 616 s on 60 vCPUs (Intel Xeon)."]}